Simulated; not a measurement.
{"formula": "Sr2SnO4", "space_group": "Cmce", "property": "barrier to an ion's migration", "of": {"ion": "Sr", "charge": 2, "mechanism": "vacancy", "path": "the easiest that leads in all three directions"}, "method": {"name": "r²SCAN in a supercell, on paths from nudged elastic bands in the learned potential PET-MAD", "program": "The DFT code, with UPET 0.3.1 and ASE 3.30 for the paths", "known_error": "For doubly charged ions in crystals without moments we have compared only four barriers with measurements, which plain r²SCAN missed by 0.1 to 0.3 eV, three of them too low; the highest of those barriers is about 2.7 eV."}, "notes": ["The barrier is the least energy, above the lowest form of one isolated vacancy, at which the hops that were found join into one network in three directions. The energy to make the vacancy, its binding to other defects, and zero-point motion are left out.", "The supercell has 84 atoms and repeats every 11.6 Å, with the crystal's lattice held. The vacancy is made by removing Sr²⁺, against a uniform background charge, so no polaron goes with it.", "The potential's own values and the size corrections come from structures that the learned potential PET-MAD relaxed and DFT didn't. The potential was trained on r²SCAN, and has no notion of charge.", "Each energy has its own size correction, for the strain between the defect and its periodic copies, which the potential finds in a cell of 252 atoms. The nearest copies lie hardly farther off in the larger cell, so it shows only part of the strain. By a sum over point charges, the charge's interaction with its copies makes the barrier too high by about 0.6 eV divided by the static permittivity, which wasn't calculated.", "Fixed settings of the search for hops, unless a run says otherwise: BFGS relaxes the defect's forms to 0.015 eV/Å or for 150 steps, whichever comes first. A band starts with 5 to 9 images between its ends, and has springs of 1 eV/Å² and the improved tangent. FIRE moves it to 0.3 eV/Å or for 25 steps, and then, with its top image climbing and looser limits for the others, to 0.04 eV/Å or for 80 steps. A band that passes a resting place is split there. A top image that hasn't settled is then moved on its own, by BFGS. A hop is given up if its ends relax to other places, if over 0.12 eV/Å is left on its top image, or if an atom jumps over 2.2 Å between images. In a larger cell BFGS relaxes each form and saddle to 0.01 eV/Å or for 110 steps, with a saddle kept from moving along its band. Any band still running 120 minutes into the search is stopped, and so is any relaxation at 180 minutes.", "Fixed settings of DFT's correction of a hop: it takes up to 10 quasi-Newton steps, which start from the potential's force constants and move no atom over 0.2 Å. They end once the next is predicted to change the energy by under 0.02 eV, or 0.06 after the last that is allowed, and that change is added. A saddle whose first forces reach 0.15 eV/Å (rms) is also tested by a step off it, if any step is left.", "The values leave out spin–orbit coupling.", "The remaining notes are on the crystal's structure and ground state.", "The gap in r²SCAN is typically 20 to 30% too narrow, by our tests."], "caution": "Some of these results are doubtful; see the notes after them.", "values": {"barrier_in_all_three_directions_eV": 3.33, "hops_calculated_in_DFT": [{"between": "two Sr sites", "length_Å": 3.68, "direction": "along b", "saddle_above_the_lowest_form_eV": 3.33}], "neighbours_of_the_moving_ion": {"at_the_limiting_saddle": "4 O at 2.32 Å and 4 Sn at 3.02 Å", "nearest_other_atom_there": "O at 3.45 Å", "nearest_O_there_had_they_not_moved": "2.05 Å", "nearest_O_when_it_is_on_its_lattice_site": "4 at 2.41 to 2.65 Å"}, "size_correction_in_the_barrier_eV": 0.0, "by_the_learned_potential_alone": {"barrier_in_all_three_directions_eV": 3.35, "energies_along_the_limiting_hop_without_size_correction_eV": [0.0, 0.19, 1.09, 2.57, 3.36, 2.56, 1.11, 0.2, 0.01], "limiting_hop_bows_by_Å": 0.0}}, "structure": {"cell": {"a": 5.719, "b": 12.534, "c": 5.806}, "sites": [["Sr", "8f", 0, 0.1469, 0.4873], ["Sn", "4a", 0, 0, 0], ["O", "8e", 0.25, 0.4834, 0.25], ["O", "8f", 0, 0.1628, 0.0466]], "relaxed_in": "r²SCAN", "starting_structure": "a calculated one from the Materials Project"}, "ground_state": {"method": "r²SCAN", "program": "dft", "energy_above_hull_meV_per_atom": 0, "magnetic_order": "none"}, "notes_on_the_results": {"notes": ["The path also needs 2 other kinds of hop, with lower saddles, which this calculation left to the potential.", "On the potential's vacancy and saddle, r²SCAN found forces of 0.08 eV/Å (rms). Relaxing them in r²SCAN moved atoms by up to 0.09 Å. That took 1 step for the vacancy and 1 step for the saddle.", "The easiest path, which crosses the crystal along a, takes 1.16 eV, by a calculation that rests partly on structures which only the potential relaxed.", "The potential's own barrier is rough, as any over 3 eV is, since a potential learns few cells that are so squeezed.", "In the supercell the potential has 1.16 eV for the saddle that limits its own easiest path, and on the same structures, with no atom moved, a second potential, PET-OMat, has 1.12 eV.", "The search follows a limited number of forms and hops, and can miss a lower path. Of 6 candidate hops, 5 were followed to a saddle."]}, "run_times": {"this_property": ["The learned potential PET-MAD, relaxations and nudged elastic bands for a vacancy's hops (83 atoms, at least 5 paths, minima and saddles relaxed again with 251 atoms): 4.2 min on 16 vCPUs (Intel Xeon).", "The learned potential PET-MAD, finite-difference Hessian to precondition DFT's steps, 2 runs (83 atoms): 79 to 87 s each on 4 vCPUs (AMD EPYC).", "r²SCAN single point, 4 runs (83 atoms, 1 k-point, charged cell): 20 to 28 s each on 4 vCPUs (AMD EPYC), summing to 98 s.", "Together these used 86 vCPU-minutes."]}}